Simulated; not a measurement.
{"formula": "GdRu2Al10", "space_group": "Cmcm", "property": "magnetic ground state among collinear orders", "method": {"name": "r²SCAN", "program": "dft", "known_error": "On compounds whose moments are Gd's in our tests, it told rightly whether a magnet has a net moment or is an antiferromagnet in 74 of 88, and gave a net moment to 14 of the 68 antiferromagnets. Its competing phases and elements may have used one too. Put on one zero, their energies agreed within 0.13 meV per atom in nine of ten, but about one magnetic run in fifty ended in another state."}, "notes": ["The moments are spins alone, and a site's is that within a sphere whose radius is about 0.4 of its atom's shortest bond.", "r²SCAN can choose the wrong magnetic order in a metal."], "caution": "Some of these results are doubtful; see the notes after them.", "structure": {"cell": {"a": 9.032, "b": 10.213, "c": 9.096}, "sites": [["Gd", "4c", 0, 0.1258, 0.25], ["Ru", "8d", 0.25, 0.25, 0], ["Al", "8e", 0.2263, 0, 0], ["Al", "8f", 0, 0.1587, 0.6004], ["Al", "8f", 0, 0.377, 0.0503], ["Al", "8g", 0.1497, 0.6304, 0.25], ["Al", "8g", 0.2258, 0.3646, 0.25]], "relaxed_in": "r²SCAN", "starting_structure": "a calculated one from the Materials Project"}, "values": {"magnetic_order": "antiferromagnetic", "kind_of_order_is_decided_in_this_method": true, "net_moment_μB_per_formula_unit": 0.0, "site_moments_μB": {"Gd": [7.14, -7.14]}, "list_of_orders": [{"order": "the ground state's order (spins opposed in all of the Gd–Gd pairs at 5.22 Å and all at 6.82 Å)", "energy_meV_per_magnetic_atom": -6.0}, {"order": "spins opposed in all of the Gd–Gd pairs at 5.22 Å and half at 6.82 Å", "energy_meV_per_magnetic_atom": -2.9}, {"order": "spins opposed in half of the Gd–Gd pairs at 5.22 Å and all at 6.82 Å", "energy_meV_per_magnetic_atom": -2.4}, {"order": "spins opposed in half of the Gd–Gd pairs at 5.22 Å and half at 6.82 Å", "energy_meV_per_magnetic_atom": -1.3}, {"order": "parallel spins", "energy_meV_per_magnetic_atom": 0}]}, "ground_state": {"method": "r²SCAN", "program": "dft", "energy_above_hull_meV_per_atom": 0}, "notes_on_the_results": {"notes": ["By their coarse meshes of k-points, the list's energies can be several meV off.", "Spins are opposed in all of the Gd–Gd pairs at 5.22 Å and in all at 6.82 Å. The spins form alternating (101) layers, 3.2 Å apart.", "This is the lowest state found from nine collinear starts. The list's distances and energies, per Gd, are from rougher runs with fewer k-points, on the structure relaxed from parallel spins. With the full k-points, and relaxed only where that promised a gain, this state lies 7.9 meV per Gd below parallel spins. Relaxing this order promised next to no gain, so its structure is the one to which the parallel start relaxed. The list leaves out further states, from −0.5 up."]}}